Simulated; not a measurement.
{"formula": "PtAg3", "space_group": "P4/mmm", "property": "orbital make-up of the electronic states", "method": {"name": "r²SCAN, with Löwdin's projections of the states", "program": "our DFT code", "known_error": "In our tests on 61 crystals, our DFT code and VASP agreed within 0.05 eV on a centre and 1 point on a share nine times in ten, but another choice of orbitals often changes a share by 10 to 60% of itself, and typically moves a centre by 0.1 eV, or by 0.3 for an early metal's d and 0.7 for a metal's p."}, "notes": ["Our DFT code projects the states on free atoms' orbitals, made orthogonal by Löwdin's method, and our own script averages over energy, so counts and shares are approximate.", "A shell's centre is the mean energy of the middle 80% of its filled states, over all its element's atoms, and its marks are the means around their 10% and 90% points. Its count includes its share of the bonds, so a formally empty shell has one too.", "Energies are from the Fermi level, and states are counted down to −12 eV. A shell may have gaps between its marks, so its centre is a mean and needn't be a level. Weight in a distant band can pull a mark far out, and the centre too.", "Densities of states are of both spins, and are converged to about 5%, except beside narrow peaks and in dips. Those at the Fermi level are averaged over about 0.1 eV, so beside a steep edge they take in its tail.", "These states are calculated without spin–orbit coupling, which would split Pt 5d."], "caution": "Some of these results are doubtful; see the notes after them.", "values": {"filled_shells": {"Pt 5d": {"electrons_per_atom": 9.2, "centre_eV": -2.43, "lower_mark_eV": -5.2, "upper_mark_eV": -0.8}, "Ag 4d": {"electrons_per_atom": 9.9, "centre_eV": -4.61, "lower_mark_eV": -6.1, "upper_mark_eV": -3.0}}, "states_at_the_fermi_level_per_eV_per_atom": 0.33, "mean_states_per_eV_per_atom_in_ranges_from_the_fermi_level": {"−1.5 to 0 eV": 0.74, "−0.3 to 0 eV": 0.35, "0 to 0.3 eV": 0.32, "0 to 1.5 eV": 0.27}, "shares_at_the_fermi_level_percent": {"Pt 5d": 33, "Ag 4d": 13, "the rest": 54}, "states_at_the_fermi_level_per_eV_per_atom_of_its_element": {"Pt 5d": 0.44, "Ag 4d": 0.056}}, "structure": {"cell": {"a": 2.841, "c": 8.241}, "sites": [["Pt", "1a", 0, 0, 0], ["Ag", "1b", 0, 0, 0.5], ["Ag", "2h", 0.5, 0.5, 0.2448]], "relaxed_in": "r²SCAN", "starting_structure": "a calculated one from the Alexandria database"}, "ground_state": {"method": "r²SCAN", "program": "our DFT code", "energy_above_hull_meV_per_atom": 34, "magnetic_order": "none"}, "notes_on_the_results": {"notes": ["Within 1.5 eV of the Fermi level the density of states, per eV and atom and averaged over about 0.1 eV, is highest (1.18) at −0.85 eV. Within 1.5 eV of the Fermi level it is lowest (0.22) at +1.40 eV.", "The rest of the states lies in shells that aren't named, such as most elements' outer s, or in no orbital, as between the atoms. At the Fermi level it is so large that the named shells are a poor description. Most metals' empty p shells aren't projected on, so their neighbours' counts and shares take in part of that weight.", "The remaining notes are on the crystal's structure and ground state.", "Another structure of this formula, one from the Materials Project in space group Pm-3m, lies 7 meV per atom below the crystal."]}, "run_times": {"this_property": ["Our DFT code, r²SCAN single point with density of states (4 atoms, 720 k-points, 4,232-point k-mesh for the density of states): 23 s on 4 vCPUs (Intel Xeon)."]}}